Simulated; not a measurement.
{"formula": "NH4AgMoSe4", "space_group": "P1", "property": "Bader charges", "method": {"name": "r²SCAN+rVV10, with Bader's analysis of the density", "program": "our DFT code", "known_error": "In our tests on over 100 crystals, our DFT code's and VASP's mean charges of an element differed by 0.01 e in the median, and by about 0.3 e at most, in perchlorates, where our DFT code's match a calculation with all the electrons."}, "notes": ["Sites are numbered by element in the order of the structure's list, and are given only where an element's atoms differ by 0.05 e or more.", "A Bader charge is not an oxidation state: in a salt it's usually smaller, and in an alloy it also counts how the atoms share the space.", "Our own script averages the atoms' charges, and gives any maximum of the density on a bond between two like atoms of a non-metal or metalloid to those atoms.", "The remaining notes are on the crystal's structure and ground state.", "r²SCAN+rVV10 puts Cu's and Ag's filled d levels too high, so such a compound's gap is typically 0.6 to 1.1 eV too narrow, and can close."], "structure": {"cell": {"a": 5.89, "b": 6.455, "c": 6.544, "alpha": 76.78, "beta": 63.09, "gamma": 63.06}, "sites": [["Ag", "1a", 0, 0, 0], ["Mo", "1a", 0.4996, 0.9991, 0.0013], ["N", "1a", 0.7535, 0.5023, 0.4976], ["H", "1a", 0.6268, 0.4133, 0.5708], ["H", "1a", 0.6568, 0.6599, 0.5752], ["H", "1a", 0.7959, 0.533, 0.3243], ["H", "1a", 0.9361, 0.404, 0.5176], ["Se", "1a", 0.1677, 0.9087, 0.3296], ["Se", "1a", 0.4112, 0.0886, 0.6672], ["Se", "1a", 0.5058, 0.3296, 0.0822], ["Se", "1a", 0.9186, 0.6669, 0.9203]], "relaxed_in": "r²SCAN+rVV10", "starting_structure": "a calculated one from the Open Quantum Materials Database"}, "values": {"mean_charges_e": {"Ag": 0.26, "Mo": 1.27, "N": -1.14, "H": 0.48, "Se": -0.58}, "charges_of_unlike_sites_e": {"Se1": -0.55, "Se2": -0.62, "Se3": -0.55, "Se4": -0.59}, "mean_basin_volumes_Å3": {"Ag": 21.4, "Mo": 15.5, "N": 15.7, "H": 3.3, "Se": 33.0}}, "ground_state": {"method": "r²SCAN+rVV10", "program": "our DFT code", "energy_above_hull_meV_per_atom": 43, "magnetic_order": "none"}, "run_times": {"this_property": ["Our DFT code, r²SCAN+rVV10 single point with Bader charges (11 atoms, 252 k-points): 29 s on 16 vCPUs (Intel Xeon)."]}}